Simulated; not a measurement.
{"formula": "TiPtP", "space_group": "P-62m", "property": "optical response and colour of a metal", "method": {"name": "r²SCAN", "program": "dft", "known_error": "In our tests on 21 metals, its reflectance near 633 nm missed the measured one by 4 percentage points in the median, but by 19 to 28 in copper, TiN and AuAl₂, and in an earlier test by 38 in VN."}, "notes": ["The spectrum is that of independent particles, without local fields or spin–orbit coupling. The free electrons' damping isn't calculated, but taken as 0.1 eV. The transitions between bands are smeared by 0.1 eV, and their lifetimes, which would smooth peaks and dips, are left out.", "A reflectance is a flat surface's at normal incidence, and the colour is that of its mirror reflection in daylight. They and ε are means over polarisations. The film is free-standing and has that mean ε, and the sunlight is AM1.5G. The sphere is far smaller than the wavelength, and a value for a range is a mean over photon energy. The dip is the lowest clear local minimum from 390 to 750 nm, and its place is only rough.", "These are the figures of the magnetic order that is given, and can change much with that order. The plasma energy and colour can be far off if the moments are false.", "The lowest plasmon is taken as the first energy at which ε₁ rises through zero with an ε₂ under 2, or under 5 if that zero is sharp. The strongest peak of energy loss can lie far higher. Over 8 eV ε₁ often grazes zero, so the plasmon can be many eV wide, and another zero could have counted. Its energy hasn't been tested against measurement."], "caution": "The crystal's structure or ground state is in some doubt; see the notes after the results.", "values": {"unscreened_plasma_energy_of_free_electrons_eV": 2.61, "least_unscreened_plasma_energy_over_polarisations_eV": 2.52, "polarisation_of_plasmon_and_onset": "none, as they are those of the mean ε", "lowest_plasmon_eV": 21.25, "interband_onset_eV": null, "reflectance_percent": {"450 nm": 48, "550 nm": 51, "633 nm": 53, "650 nm": 52}, "permittivity_at_633_nm": {"ε1": 9.3, "ε2": 25}, "dip_in_reflectance": {"wavelength_nm": 390, "reflectance_percent": 43}, "interband_ε2": {"0.5 eV": 50, "0.75 eV": 23, "1 eV": 31, "1.25 eV": 33, "1.5 eV": 20, "2 eV": 25, "3 eV": 14, "5 eV": 10}, "colour_CIELAB": {"L*": 77, "a*": 2, "b*": 4, "C*": 4}, "sunlight_absorbed_by_an_opaque_piece_percent": 48, "daylight_through_a_10_nm_film_percent": 22, "width_of_hyperbolic_range_eV": 0.0, "absorption_of_a_small_sphere_in_water_um2_per_um3": {"400 to 700 nm": 13, "700 to 1350 nm": 4.7}, "mean_interband_ε2_from_800_to_2500_nm": 30}, "structure": {"cell": {"a": 6.312, "c": 3.795}, "sites": [["Ti", "3f", 0.3967, 0, 0], ["Pt", "3g", 0.7275, 0, 0.5], ["P", "1a", 0, 0, 0], ["P", "2d", "1/3", "2/3", 0.5]], "relaxed_in": "r²SCAN", "starting_structure": "a calculated one from the Alexandria database"}, "ground_state": {"method": "r²SCAN", "program": "dft", "energy_above_hull_meV_per_atom": 82, "magnetic_order": "ferromagnetic", "kind_of_order_is_decided_in_this_method": false}, "notes_on_the_results": {"notes": ["The free electrons' plasma energy is 2.61 eV (2.5 across c and 2.8 along c). The mean ε₁ first rises through zero at 0.66 eV, but with an ε₂ of 31 that is too damped to count as a plasmon. The lowest zero that is sharp, or has little loss, is the plasmon at 21.25 eV.", "Up to 8 eV, the mean ε₂ of the transitions between bands has local peaks of 37 at 1.2 eV, 25 at 2.0 eV and 9.1 at 7.5 eV. It is already over 1 at 0.3 eV, the lowest energy that is looked at, so no onset is given. A clear window, in which it stays under 1 just above the plasmon, is looked for only where the plasmon lies under 5 eV.", "At 633 nm, depending on the polarisation, it reflects 55% across c and 49% along c, a contrast of 6 points.", "The absorption of a small sphere of it in water has no strong, clear peak between 0.5 and 5 eV, but rises to 41 μm² per μm³ by 5 eV. The sphere's plasmon needs ε₁ near −3.5 and a small ε₂.", "From 3.56 eV to 4.30 eV, ε₁ is negative for one polarisation and positive for another, and that is the widest of several such stretches. But to count as hyperbolic it has to be larger in size than ε₂ in both, and no such range is 0.05 eV wide. Within that stretch it comes nearest at 4.12 eV, where ε is −0.70 + 12i across c and 3.4 + 10i along c.", "The remaining notes are on the crystal's structure and ground state.", "The magnetic order is undecided, since the lowest states are too close to rank with confidence. DFT often gives a metal weak moments that the real one lacks, so this one's may not be real."]}, "run_times": {"this_property": ["r²SCAN single point with independent-particle optics (9 atoms, 832 k-points, 125 bands, k·p interpolation between the k-points, spin-polarised): 2.8 min on 4 vCPUs (AMD EPYC)."]}}